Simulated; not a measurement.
{"series": "Core levels after adsorption of Hf(NEtMe)4 on α-Al₂O₃(0001)", "what_changes": "how the surface is ended", "about": "These values are gathered from the members' own records, and the series may have further members that aren't given here. A pair of members is compared in the methods that have both. The methods disagree on it if two put it in opposite orders, each by more than any stated margin, and it's otherwise too close to tell if one is within that margin. Signs are counted likewise. A percentage is null where the mean size is within the margin. Agreement between methods doesn't show that they're right.", "quantities": [{"quantity": "Hf 4f7/2 binding energy from the clean face's vacuum level, in eV", "methods_and_checks": ["Plane-wave PAW DFT in VASP 6.6.1, as the difference of total energies with and without a core hole, corrected on a surface for the hole's periodic images. Each functional takes the same structure, which r²SCAN+rVV10 in our DFT code relaxed, mostly from a learned potential's proposal. Each element's binding energies are tied to one measured line, so the functionals' agreement on their size shows little, and it's their changes between members that test them. The runs have a frozen core, and on our test molecules r²SCAN's 2p shifts of Al, Si, P and S were on average 6 to 7% larger than all-electron PySCF's, by up to 0.6 eV, and some metals' were off by as large a share or more. A small shift whose initial- and final-state parts nearly cancel can be off by a larger one. A member with unlike atoms of an element gives the sort that its note names. Unless the quantity names an element, that atom can be of another element from one member to the next, as the one that binds comes first. Outside metals each face has its own zero, its vacuum level, so a change of binding energy between faces includes that of their potentials, and spectra wouldn't show it as it stands. Members can differ in their site and coverage, and their own records have the known errors."], "members": [{"member": "bare α-Al₂O₃(0001)", "note": "4f7/2 of Hf in Hf(NEtMe)4, bonded to 4 N, and to 3 O of the surface; its sort is unchecked against measurements", "r²SCAN": 21.94, "HSE06": 22.0, "PBEsol": 21.58}, {"member": "hydroxylated α-Al₂O₃(0001), with 15.3 bridging OH per nm²", "note": "4f7/2 of Hf in Hf(NEtMe)4, bonded to 4 N, and to O of the surface; its sort is unchecked against measurements", "r²SCAN": 19.73, "HSE06": 19.74, "PBEsol": 19.43}], "agreement": {"margin": 0.1, "all methods": {"on_each_member's_sign": {"agree": 2, "disagree": 0}, "on_each_pair's_order": {"agree": 1, "disagree": 0}}, "HSE06 against r²SCAN": {"on_each_member's_sign": {"agree": 2, "disagree": 0}, "on_each_pair's_order": {"agree": 1, "disagree": 0}, "mean_difference": 0.035, "mean_absolute_difference_as_percent_of_the_mean_size": 0.2, "mean_absolute_difference_in_changes_between_members_as_percent_of_their_mean_size": 2.3}, "PBEsol against r²SCAN": {"on_each_member's_sign": {"agree": 2, "disagree": 0}, "on_each_pair's_order": {"agree": 1, "disagree": 0}, "mean_difference": -0.33, "mean_absolute_difference_as_percent_of_the_mean_size": 1.6, "mean_absolute_difference_in_changes_between_members_as_percent_of_their_mean_size": 2.7}}}, {"quantity": "shift from free Hf(NEtMe)4's Hf bonded to 4 N, in eV", "methods_and_checks": ["Plane-wave PAW DFT in VASP 6.6.1, as the difference of total energies with and without a core hole, corrected on a surface for the hole's periodic images. Each functional takes the same structure, which r²SCAN+rVV10 in our DFT code relaxed, mostly from a learned potential's proposal. Each element's binding energies are tied to one measured line, so the functionals' agreement on their size shows little, and it's their changes between members that test them. The runs have a frozen core, and on our test molecules r²SCAN's 2p shifts of Al, Si, P and S were on average 6 to 7% larger than all-electron PySCF's, by up to 0.6 eV, and some metals' were off by as large a share or more. A small shift whose initial- and final-state parts nearly cancel can be off by a larger one. A member with unlike atoms of an element gives the sort that its note names. Unless the quantity names an element, that atom can be of another element from one member to the next, as the one that binds comes first. Outside metals each face has its own zero, its vacuum level, so a change of binding energy between faces includes that of their potentials, and spectra wouldn't show it as it stands. Members can differ in their site and coverage, and their own records have the known errors."], "members": [{"member": "bare α-Al₂O₃(0001)", "note": "4f7/2 of Hf in Hf(NEtMe)4, bonded to 4 N, and to 3 O of the surface; counted from free Hf(NEtMe)4's Hf bonded to 4 N; its sort is unchecked against measurements", "r²SCAN": 1.81, "HSE06": 1.87, "PBEsol": 1.72}, {"member": "hydroxylated α-Al₂O₃(0001), with 15.3 bridging OH per nm²", "note": "4f7/2 of Hf in Hf(NEtMe)4, bonded to 4 N, and to O of the surface; counted from free Hf(NEtMe)4's Hf bonded to 4 N; its sort is unchecked against measurements", "r²SCAN": -0.4, "HSE06": -0.38, "PBEsol": -0.43}], "agreement": {"margin": 0.1, "all methods": {"on_each_member's_sign": {"agree": 2, "disagree": 0}, "on_each_pair's_order": {"agree": 1, "disagree": 0}}, "HSE06 against r²SCAN": {"on_each_member's_sign": {"agree": 2, "disagree": 0}, "on_each_pair's_order": {"agree": 1, "disagree": 0}, "mean_difference": 0.04, "mean_absolute_difference_as_percent_of_the_mean_size": 3.6, "mean_absolute_difference_in_changes_between_members_as_percent_of_their_mean_size": 1.8}, "PBEsol against r²SCAN": {"on_each_member's_sign": {"agree": 2, "disagree": 0}, "on_each_pair's_order": {"agree": 1, "disagree": 0}, "mean_difference": -0.06, "mean_absolute_difference_as_percent_of_the_mean_size": 5.4, "mean_absolute_difference_in_changes_between_members_as_percent_of_their_mean_size": 2.7}}}, {"quantity": "N 1s binding energy from the clean face's vacuum level, in eV", "methods_and_checks": ["Plane-wave PAW DFT in VASP 6.6.1, as the difference of total energies with and without a core hole, corrected on a surface for the hole's periodic images. Each functional takes the same structure, which r²SCAN+rVV10 in our DFT code relaxed, mostly from a learned potential's proposal. Each element's binding energies are tied to one measured line, so the functionals' agreement on their size shows little, and it's their changes between members that test them. The runs have a frozen core, and on our test molecules r²SCAN's 2p shifts of Al, Si, P and S were on average 6 to 7% larger than all-electron PySCF's, by up to 0.6 eV, and some metals' were off by as large a share or more. A small shift whose initial- and final-state parts nearly cancel can be off by a larger one. A member with unlike atoms of an element gives the sort that its note names. Unless the quantity names an element, that atom can be of another element from one member to the next, as the one that binds comes first. Outside metals each face has its own zero, its vacuum level, so a change of binding energy between faces includes that of their potentials, and spectra wouldn't show it as it stands. Members can differ in their site and coverage, and their own records have the known errors."], "members": [{"member": "bare α-Al₂O₃(0001)", "note": "1s of N in Hf(NEtMe)4, bonded to 2 C and Hf, and to Al of the surface; its sort is unchecked against measurements", "r²SCAN": 403.44, "HSE06": 403.54, "PBEsol": 403.62}, {"member": "hydroxylated α-Al₂O₃(0001), with 15.3 bridging OH per nm²", "note": "1s of N in Hf(NEtMe)4, bonded to 2 C and Hf; the mean of 1 at 401.39 and 3 at 401.82 in r²SCAN; its sort is unchecked against measurements", "r²SCAN": 401.71, "HSE06": 401.74, "PBEsol": 401.9}], "agreement": {"margin": 0.1, "all methods": {"on_each_member's_sign": {"agree": 2, "disagree": 0}, "on_each_pair's_order": {"agree": 1, "disagree": 0}}, "HSE06 against r²SCAN": {"on_each_member's_sign": {"agree": 2, "disagree": 0}, "on_each_pair's_order": {"agree": 1, "disagree": 0}, "mean_difference": 0.065, "mean_absolute_difference_as_percent_of_the_mean_size": 0.0, "mean_absolute_difference_in_changes_between_members_as_percent_of_their_mean_size": 4.0}, "PBEsol against r²SCAN": {"on_each_member's_sign": {"agree": 2, "disagree": 0}, "on_each_pair's_order": {"agree": 1, "disagree": 0}, "mean_difference": 0.185, "mean_absolute_difference_as_percent_of_the_mean_size": 0.0, "mean_absolute_difference_in_changes_between_members_as_percent_of_their_mean_size": 0.6}}}, {"quantity": "shift from free Hf(NEtMe)4's N bonded to 2 C and Hf, in eV", "methods_and_checks": ["Plane-wave PAW DFT in VASP 6.6.1, as the difference of total energies with and without a core hole, corrected on a surface for the hole's periodic images. Each functional takes the same structure, which r²SCAN+rVV10 in our DFT code relaxed, mostly from a learned potential's proposal. Each element's binding energies are tied to one measured line, so the functionals' agreement on their size shows little, and it's their changes between members that test them. The runs have a frozen core, and on our test molecules r²SCAN's 2p shifts of Al, Si, P and S were on average 6 to 7% larger than all-electron PySCF's, by up to 0.6 eV, and some metals' were off by as large a share or more. A small shift whose initial- and final-state parts nearly cancel can be off by a larger one. A member with unlike atoms of an element gives the sort that its note names. Unless the quantity names an element, that atom can be of another element from one member to the next, as the one that binds comes first. Outside metals each face has its own zero, its vacuum level, so a change of binding energy between faces includes that of their potentials, and spectra wouldn't show it as it stands. Members can differ in their site and coverage, and their own records have the known errors."], "members": [{"member": "bare α-Al₂O₃(0001)", "note": "1s of N in Hf(NEtMe)4, bonded to 2 C and Hf, and to Al of the surface; counted from free Hf(NEtMe)4's N bonded to 2 C and Hf; its sort is unchecked against measurements", "r²SCAN": 0.68, "HSE06": 0.71, "PBEsol": 0.67}, {"member": "hydroxylated α-Al₂O₃(0001), with 15.3 bridging OH per nm²", "note": "1s of N in Hf(NEtMe)4, bonded to 2 C and Hf; the mean of 1 at -1.32 and 3 at -0.94 in r²SCAN; counted from free Hf(NEtMe)4's N bonded to 2 C and Hf; its sort is unchecked against measurements", "r²SCAN": -1.04, "HSE06": -1.07, "PBEsol": -1.03}], "agreement": {"margin": 0.1, "all methods": {"on_each_member's_sign": {"agree": 2, "disagree": 0}, "on_each_pair's_order": {"agree": 1, "disagree": 0}}, "HSE06 against r²SCAN": {"on_each_member's_sign": {"agree": 2, "disagree": 0}, "on_each_pair's_order": {"agree": 1, "disagree": 0}, "mean_difference": 0.0, "mean_absolute_difference_as_percent_of_the_mean_size": 3.5, "mean_absolute_difference_in_changes_between_members_as_percent_of_their_mean_size": 3.5}, "PBEsol against r²SCAN": {"on_each_member's_sign": {"agree": 2, "disagree": 0}, "on_each_pair's_order": {"agree": 1, "disagree": 0}, "mean_difference": 0.0, "mean_absolute_difference_as_percent_of_the_mean_size": 1.2, "mean_absolute_difference_in_changes_between_members_as_percent_of_their_mean_size": 1.2}}}, {"quantity": "C 1s binding energy from the clean face's vacuum level, in eV", "methods_and_checks": ["Plane-wave PAW DFT in VASP 6.6.1, as the difference of total energies with and without a core hole, corrected on a surface for the hole's periodic images. Each functional takes the same structure, which r²SCAN+rVV10 in our DFT code relaxed, mostly from a learned potential's proposal. Each element's binding energies are tied to one measured line, so the functionals' agreement on their size shows little, and it's their changes between members that test them. The runs have a frozen core, and on our test molecules r²SCAN's 2p shifts of Al, Si, P and S were on average 6 to 7% larger than all-electron PySCF's, by up to 0.6 eV, and some metals' were off by as large a share or more. A small shift whose initial- and final-state parts nearly cancel can be off by a larger one. A member with unlike atoms of an element gives the sort that its note names. Unless the quantity names an element, that atom can be of another element from one member to the next, as the one that binds comes first. Outside metals each face has its own zero, its vacuum level, so a change of binding energy between faces includes that of their potentials, and spectra wouldn't show it as it stands. Members can differ in their site and coverage, and their own records have the known errors."], "members": [{"member": "bare α-Al₂O₃(0001)", "note": "1s of C in Hf(NEtMe)4, bonded to 3 H and N; its sort is unchecked against measurements", "r²SCAN": 290.35, "HSE06": 290.38, "PBEsol": 290.33}, {"member": "hydroxylated α-Al₂O₃(0001), with 15.3 bridging OH per nm²", "note": "1s of C in Hf(NEtMe)4, bonded to 3 H and N; its sort is unchecked against measurements", "r²SCAN": 289.56, "HSE06": 289.57, "PBEsol": 289.53}], "agreement": {"margin": 0.1, "all methods": {"on_each_member's_sign": {"agree": 2, "disagree": 0}, "on_each_pair's_order": {"agree": 1, "disagree": 0}}, "HSE06 against r²SCAN": {"on_each_member's_sign": {"agree": 2, "disagree": 0}, "on_each_pair's_order": {"agree": 1, "disagree": 0}, "mean_difference": 0.02, "mean_absolute_difference_as_percent_of_the_mean_size": 0.0, "mean_absolute_difference_in_changes_between_members_as_percent_of_their_mean_size": 2.5}, "PBEsol against r²SCAN": {"on_each_member's_sign": {"agree": 2, "disagree": 0}, "on_each_pair's_order": {"agree": 1, "disagree": 0}, "mean_difference": -0.025, "mean_absolute_difference_as_percent_of_the_mean_size": 0.0, "mean_absolute_difference_in_changes_between_members_as_percent_of_their_mean_size": 1.3}}}, {"quantity": "shift from free Hf(NEtMe)4's C bonded to 3 H and N, in eV", "methods_and_checks": ["Plane-wave PAW DFT in VASP 6.6.1, as the difference of total energies with and without a core hole, corrected on a surface for the hole's periodic images. Each functional takes the same structure, which r²SCAN+rVV10 in our DFT code relaxed, mostly from a learned potential's proposal. Each element's binding energies are tied to one measured line, so the functionals' agreement on their size shows little, and it's their changes between members that test them. The runs have a frozen core, and on our test molecules r²SCAN's 2p shifts of Al, Si, P and S were on average 6 to 7% larger than all-electron PySCF's, by up to 0.6 eV, and some metals' were off by as large a share or more. A small shift whose initial- and final-state parts nearly cancel can be off by a larger one. A member with unlike atoms of an element gives the sort that its note names. Unless the quantity names an element, that atom can be of another element from one member to the next, as the one that binds comes first. Outside metals each face has its own zero, its vacuum level, so a change of binding energy between faces includes that of their potentials, and spectra wouldn't show it as it stands. Members can differ in their site and coverage, and their own records have the known errors."], "members": [{"member": "bare α-Al₂O₃(0001)", "note": "1s of C in Hf(NEtMe)4, bonded to 3 H and N; counted from free Hf(NEtMe)4's C bonded to 3 H and N (the mean of 4 such atoms, at 290.79 eV in r²SCAN, which lie from 290.73 to 290.92); its sort is unchecked against measurements", "r²SCAN": -0.44, "HSE06": -0.43, "PBEsol": -0.44}, {"member": "hydroxylated α-Al₂O₃(0001), with 15.3 bridging OH per nm²", "note": "1s of C in Hf(NEtMe)4, bonded to 3 H and N; counted from free Hf(NEtMe)4's C bonded to 3 H and N (the mean of 4 such atoms, at 290.79 eV in r²SCAN, which lie from 290.73 to 290.92); its sort is unchecked against measurements", "r²SCAN": -1.22, "HSE06": -1.24, "PBEsol": -1.23}], "agreement": {"margin": 0.1, "all methods": {"on_each_member's_sign": {"agree": 2, "disagree": 0}, "on_each_pair's_order": {"agree": 1, "disagree": 0}}, "HSE06 against r²SCAN": {"on_each_member's_sign": {"agree": 2, "disagree": 0}, "on_each_pair's_order": {"agree": 1, "disagree": 0}, "mean_difference": -0.005, "mean_absolute_difference_as_percent_of_the_mean_size": 1.8, "mean_absolute_difference_in_changes_between_members_as_percent_of_their_mean_size": 3.8}, "PBEsol against r²SCAN": {"on_each_member's_sign": {"agree": 2, "disagree": 0}, "on_each_pair's_order": {"agree": 1, "disagree": 0}, "mean_difference": -0.005, "mean_absolute_difference_as_percent_of_the_mean_size": 0.6, "mean_absolute_difference_in_changes_between_members_as_percent_of_their_mean_size": 1.3}}}, {"quantity": "shift from free Hf(NEtMe)4's C bonded to 2 H, N and C, in eV", "methods_and_checks": ["Plane-wave PAW DFT in VASP 6.6.1, as the difference of total energies with and without a core hole, corrected on a surface for the hole's periodic images. Each functional takes the same structure, which r²SCAN+rVV10 in our DFT code relaxed, mostly from a learned potential's proposal. Each element's binding energies are tied to one measured line, so the functionals' agreement on their size shows little, and it's their changes between members that test them. The runs have a frozen core, and on our test molecules r²SCAN's 2p shifts of Al, Si, P and S were on average 6 to 7% larger than all-electron PySCF's, by up to 0.6 eV, and some metals' were off by as large a share or more. A small shift whose initial- and final-state parts nearly cancel can be off by a larger one. A member with unlike atoms of an element gives the sort that its note names. Unless the quantity names an element, that atom can be of another element from one member to the next, as the one that binds comes first. Outside metals each face has its own zero, its vacuum level, so a change of binding energy between faces includes that of their potentials, and spectra wouldn't show it as it stands. Members can differ in their site and coverage, and their own records have the known errors."], "members": [{"member": "bare α-Al₂O₃(0001)", "note": "1s of C in Hf(NEtMe)4, bonded to 2 H, N and C; counted from free Hf(NEtMe)4's C bonded to 2 H, N and C; its sort is unchecked against measurements", "r²SCAN": -0.3, "HSE06": -0.3, "PBEsol": -0.31}, {"member": "hydroxylated α-Al₂O₃(0001), with 15.3 bridging OH per nm²", "note": "1s of C in Hf(NEtMe)4, bonded to 2 H, N and C; counted from free Hf(NEtMe)4's C bonded to 2 H, N and C; its sort is unchecked against measurements", "r²SCAN": -1.09, "HSE06": -1.1, "PBEsol": -1.1}], "agreement": {"margin": 0.1, "all methods": {"on_each_member's_sign": {"agree": 2, "disagree": 0}, "on_each_pair's_order": {"agree": 1, "disagree": 0}}, "HSE06 against r²SCAN": {"on_each_member's_sign": {"agree": 2, "disagree": 0}, "on_each_pair's_order": {"agree": 1, "disagree": 0}, "mean_difference": -0.005, "mean_absolute_difference_as_percent_of_the_mean_size": 0.7, "mean_absolute_difference_in_changes_between_members_as_percent_of_their_mean_size": 1.3}, "PBEsol against r²SCAN": {"on_each_member's_sign": {"agree": 2, "disagree": 0}, "on_each_pair's_order": {"agree": 1, "disagree": 0}, "mean_difference": -0.01, "mean_absolute_difference_as_percent_of_the_mean_size": 1.4, "mean_absolute_difference_in_changes_between_members_as_percent_of_their_mean_size": 0.0}}}, {"quantity": "shift from free Hf(NEtMe)4's C bonded to 3 H and C, in eV", "methods_and_checks": ["Plane-wave PAW DFT in VASP 6.6.1, as the difference of total energies with and without a core hole, corrected on a surface for the hole's periodic images. Each functional takes the same structure, which r²SCAN+rVV10 in our DFT code relaxed, mostly from a learned potential's proposal. Each element's binding energies are tied to one measured line, so the functionals' agreement on their size shows little, and it's their changes between members that test them. The runs have a frozen core, and on our test molecules r²SCAN's 2p shifts of Al, Si, P and S were on average 6 to 7% larger than all-electron PySCF's, by up to 0.6 eV, and some metals' were off by as large a share or more. A small shift whose initial- and final-state parts nearly cancel can be off by a larger one. A member with unlike atoms of an element gives the sort that its note names. Unless the quantity names an element, that atom can be of another element from one member to the next, as the one that binds comes first. Outside metals each face has its own zero, its vacuum level, so a change of binding energy between faces includes that of their potentials, and spectra wouldn't show it as it stands. Members can differ in their site and coverage, and their own records have the known errors."], "members": [{"member": "bare α-Al₂O₃(0001)", "note": "1s of C in Hf(NEtMe)4, bonded to 3 H and C; counted from free Hf(NEtMe)4's C bonded to 3 H and C; its sort is unchecked against measurements", "r²SCAN": -0.52, "HSE06": -0.52, "PBEsol": -0.52}, {"member": "hydroxylated α-Al₂O₃(0001), with 15.3 bridging OH per nm²", "note": "1s of C in Hf(NEtMe)4, bonded to 3 H and C; counted from free Hf(NEtMe)4's C bonded to 3 H and C; its sort is unchecked against measurements", "r²SCAN": -1.14, "HSE06": -1.15, "PBEsol": -1.13}], "agreement": {"margin": 0.1, "all methods": {"on_each_member's_sign": {"agree": 2, "disagree": 0}, "on_each_pair's_order": {"agree": 1, "disagree": 0}}, "HSE06 against r²SCAN": {"on_each_member's_sign": {"agree": 2, "disagree": 0}, "on_each_pair's_order": {"agree": 1, "disagree": 0}, "mean_difference": -0.005, "mean_absolute_difference_as_percent_of_the_mean_size": 0.6, "mean_absolute_difference_in_changes_between_members_as_percent_of_their_mean_size": 1.6}, "PBEsol against r²SCAN": {"on_each_member's_sign": {"agree": 2, "disagree": 0}, "on_each_pair's_order": {"agree": 1, "disagree": 0}, "mean_difference": 0.005, "mean_absolute_difference_as_percent_of_the_mean_size": 0.6, "mean_absolute_difference_in_changes_between_members_as_percent_of_their_mean_size": 1.6}}}, {"quantity": "shift from the substrate's own line, of a surface atom that the species has changed, in eV", "methods_and_checks": ["Plane-wave PAW DFT in VASP 6.6.1, as the difference of total energies with and without a core hole, corrected on a surface for the hole's periodic images. Each functional takes the same structure, which r²SCAN+rVV10 in our DFT code relaxed, mostly from a learned potential's proposal. Each element's binding energies are tied to one measured line, so the functionals' agreement on their size shows little, and it's their changes between members that test them. The runs have a frozen core, and on our test molecules r²SCAN's 2p shifts of Al, Si, P and S were on average 6 to 7% larger than all-electron PySCF's, by up to 0.6 eV, and some metals' were off by as large a share or more. A small shift whose initial- and final-state parts nearly cancel can be off by a larger one. A member with unlike atoms of an element gives the sort that its note names. Unless the quantity names an element, that atom can be of another element from one member to the next, as the one that binds comes first. Outside metals each face has its own zero, its vacuum level, so a change of binding energy between faces includes that of their potentials, and spectra wouldn't show it as it stands. Members can differ in their site and coverage, and their own records have the known errors."], "members": [{"member": "bare α-Al₂O₃(0001)", "note": "1s of surface O bonded to 3 Al, and to Hf of the species; its sort is unchecked against measurements", "r²SCAN": 0.36, "HSE06": 0.41, "PBEsol": 0.34}, {"member": "hydroxylated α-Al₂O₃(0001), with 15.3 bridging OH per nm²", "note": "1s of surface O bonded to H and 2 Al, and to Hf of the species; its sort is unchecked against measurements", "r²SCAN": 1.41, "HSE06": 1.44, "PBEsol": 1.25}], "agreement": {"margin": 0.1, "all methods": {"on_each_member's_sign": {"agree": 2, "disagree": 0}, "on_each_pair's_order": {"agree": 1, "disagree": 0}}, "HSE06 against r²SCAN": {"on_each_member's_sign": {"agree": 2, "disagree": 0}, "on_each_pair's_order": {"agree": 1, "disagree": 0}, "mean_difference": 0.04, "mean_absolute_difference_as_percent_of_the_mean_size": 4.5, "mean_absolute_difference_in_changes_between_members_as_percent_of_their_mean_size": 1.9}, "PBEsol against r²SCAN": {"on_each_member's_sign": {"agree": 2, "disagree": 0}, "on_each_pair's_order": {"agree": 1, "disagree": 0}, "mean_difference": -0.09, "mean_absolute_difference_as_percent_of_the_mean_size": 10.2, "mean_absolute_difference_in_changes_between_members_as_percent_of_their_mean_size": 13.3}}}]}